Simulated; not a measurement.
{"subject": "Diffusion of F along the Σ11 (113)[1-10] symmetric tilt boundary of Ag (fcc)", "series": ["Solutes and the host's own atoms diffusing along the Σ11 (113)[1-10] symmetric tilt boundary of Ag (fcc), in which the moving element changes", "Diffusion of F along grain boundaries of Ag (fcc), in which the boundary changes", "Diffusion of F along the Σ11 (113)[1-10] symmetric tilt boundary of metals, in which the host changes"], "method": "Plane-wave PAW r²SCAN, at a cutoff of 570 eV, with no spin–orbit coupling, zero-point energy, tunnelling or entropy. The periodic cell has 110 sites and one defect, 8.7 Å from its images. Its size is fixed, as are the atoms at its second boundary, 13.8 Å away. The perfect crystal's cell has 108 sites, and meshes that are about as dense. A learned potential proposed the defect's forms and the hops between them, some of several atoms at once, within about 4.5 Å of the boundary. An optimiser of ours then relaxed on r²SCAN's forces the forms that might be lowest, and the forms and saddles of the lowest routes, aiming at 0.03 eV/Å, on 6 k-points and with a Gaussian smearing of 0.25 eV. Those runs had no spin. Hops in which atoms pass from site to site in a ring round the cell were left out. Each relaxed hop was traced from end to end, in steps that move no atom by more than about 1 Å, so a short one may have no points but its ends and its top. No frequencies were calculated. Each energy is a single point on 30 k-points, with a search for lower electronic states, extrapolated from a smearing of 0.15 eV. There the program solves a few k-points and interpolates to the rest, and the search's trials take a coarser mesh. The other methods are such single points on r²SCAN's deciding structures, on 30 k-points, scaled to their own volume of Ag: PBEsol (510 eV, lengths × 0.9869) and RPBE (510 eV, lengths × 1.0255). Lengths, charges and moments are r²SCAN's. A route is a chain of hops that carries F on without end, at least partly along the named direction, and its migration barrier is its highest point over that defect's lowest form. A guest and its vacancy or extra atom travel together, within about half the cell's width, so routes on which they part are left out. Each activation energy counts from the lowest state in its own cell, so where the boundary binds the mover it can have a higher one than the crystal and still carry more. An activation energy adds the cost of forming that defect from the lowest state of F in the same cell, with the host's atoms taken from or given to the perfect crystal.", "known_errors": "In random cases without a gap, a second search, twice as hard and on another potential, changed the easiest direction's value by 0.03 eV on average (2% of the mean value), and by over 0.1 eV in 4 of 32, and the other direction's by 0.02 eV on average (1% of the mean value), and by over 0.1 eV in 3 of 32. In tests, mostly of metals' grain boundaries, a new search in a cell of about twice the area changed the easiest direction's value by 0.15 eV on average (8% of the mean value), and by over 0.1 eV in 7 of 12, and the other direction's by 0.13 eV on average (6% of the mean value), and by over 0.1 eV in 3 of 11. One ordered boundary or interface at 0 K isn't a real one, which is more disordered and has many routes.", "lab_check": "This sort missed its lab check, of activation energies in metals. Differences between guests in one metal were off by 0.41 eV, or 148% of their measured size. Differences between metals' self-diffusion were off by 0.50 eV, or 54% of their measured size. Most guests' measurements are of the triple product, which includes segregation, and were compared with the route's top over the guest in the perfect crystal. The median of three of our higher-energy boundaries stood for a polycrystal. Each was taken in its easiest direction, though a real polycrystal needs the harder ones too.", "clean_boundary": {"method": "r²SCAN", "crystal": "fcc", "sigma": 11, "disorientation_deg": 50.48, "energy_J_m2": 0.181, "excess_volume_A": 0.16, "work_of_separation_J_m2": 1.95, "roomiest_hole_radius_A": 2.21, "roomiest_hole_radius_in_the_bulk_A": 2.05, "repeat_in_coincidence_cells": 1, "found_by": "A search of 4,305 trials on interatomic potentials, ranked by the learned PET-MAD, varied the grains' slide, the boundary's number of atoms and its repeat, at the crystal's composition. r²SCAN relaxed the lowest candidates, and this is the lowest of those that ended soundly, or the simplest that ties with it."}, "in_the_perfect_crystal": [{"defect": "F on a site", "searched": {"PET-MAD": {"starts": 5, "forms": 1}, "r²SCAN": {"forms": 1}}, "forms": [{"form": "A", "F": {"neighbours_A": {"Ag": [2.53, 2.56, 2.72, 2.73, 2.75, 2.88, 2.96, 3.08, 3.1, 3.11, 3.25, 3.28]}, "next_atom_beyond_those_A": 3.72, "Voronoi_volume_A3": 16.9, "from_the_nearest_Ag_site_A": 0.44, "Bader_charge_e": -0.76}, "over_the_lowest_form_eV": {"r²SCAN": 0.0}}], "lowest_form_over_the_lowest_state_of_F_here_eV": {"r²SCAN": 0.0, "PBEsol": 0.0, "RPBE": 0.0}}, {"defect": "F in place of Ag, with one Ag vacancy", "searched": {"PET-MAD": {"starts": 22, "forms": 8, "paths": 63}, "r²SCAN": {"forms": 1, "paths": 1, "further_tops_looked_at": 1}}, "forms": [{"form": "A", "F": {"neighbours_A": {"Ag": [2.44, 2.44, 2.46, 2.46]}, "next_atom_beyond_those_A": 3.22, "Voronoi_volume_A3": 20.1, "from_the_nearest_Ag_site_A": 1.45, "Bader_charge_e": -0.76}, "emptiest_Ag_site_before_it_was_emptied": {"neighbours_A": {"Ag": [2.9, 2.9, 2.9, 2.9, 2.9, 2.9, 2.9, 2.9, 2.9, 2.9, 2.9, 2.9]}, "next_atom_beyond_those_A": 4.11, "Voronoi_volume_A3": 17.3}, "nearest_atom_to_that_site_now_A": 1.46, "F_to_that_A": 1.46, "over_the_lowest_form_eV": {"r²SCAN": 0.0}}], "lowest_form_over_the_lowest_state_of_F_here_eV": {"r²SCAN": 0.54, "PBEsol": 0.67, "RPBE": 0.36}, "main_hops": [{"hop": 1, "between_forms": ["A", "A"], "atoms_that_move_A": [["Ag", 2.8], ["F", 1.42]], "F_at_the_top": {"neighbours_A": {"Ag": [2.36, 2.58, 2.6, 2.75, 2.78, 2.84, 2.86, 2.9, 3.08]}, "next_atom_beyond_those_A": 3.22, "Voronoi_volume_A3": 16.1, "Bader_charge_e": -0.76}, "top_over_its_two_ends_eV": {"r²SCAN": [0.61, 0.61]}, "top_over_the_lowest_form_eV": {"r²SCAN": 0.61}}], "lowest_route_in_any_direction": {"hops_in_a_repeat": 2, "repeat_A": 2.9, "highest_hop": 1, "migration_barrier_eV": {"r²SCAN": 0.61, "PBEsol": 0.71, "RPBE": 0.57}}}, {"defect": "F as an interstitial", "searched": {"PET-MAD": {"starts": 23, "forms": 2, "paths": 8}, "r²SCAN": {"forms": 2, "paths": 1}}, "forms": [{"form": "A", "F": {"neighbours_A": {"Ag": [2.32, 2.32, 2.32, 2.33, 2.33, 2.33]}, "next_atom_beyond_those_A": 3.55, "Voronoi_volume_A3": 12.4, "Bader_charge_e": -0.77}, "over_the_lowest_form_eV": {"r²SCAN": 0.0}}, {"form": "B", "F": {"neighbours_A": {"Ag": [2.19, 2.19, 2.19, 2.19]}, "next_atom_beyond_those_A": 3.41, "Voronoi_volume_A3": 14.5, "Bader_charge_e": -0.75}, "over_the_lowest_form_eV": {"r²SCAN": 0.19}}], "lowest_form_over_the_lowest_state_of_F_here_eV": {"r²SCAN": 0.44, "PBEsol": 0.65, "RPBE": 0.46}, "main_hops": [{"hop": 1, "between_forms": ["A", "B"], "atoms_that_move_A": [["F", 1.78]], "F_at_the_top": {"neighbours_A": {"Ag": [2.16, 2.17, 2.17]}, "next_atom_beyond_those_A": 2.52, "Voronoi_volume_A3": 13.6, "Bader_charge_e": -0.75}, "top_over_its_two_ends_eV": {"r²SCAN": [0.3, 0.11]}, "top_over_the_lowest_form_eV": {"r²SCAN": 0.3}}], "lowest_route_in_any_direction": {"hops_in_a_repeat": 2, "repeat_A": 2.9, "highest_hop": 1, "migration_barrier_eV": {"r²SCAN": 0.3, "PBEsol": 0.31, "RPBE": 0.22}}}], "at_the_boundary": [{"defect": "F on a site", "searched": {"PET-MAD": {"starts": 20, "forms": 6}, "r²SCAN": {"forms": 3}}, "forms": [{"form": "A", "F": {"height_A": 1.15, "neighbours_A": {"Ag": [2.41, 2.48, 2.59, 2.6]}, "next_atom_beyond_those_A": 2.91, "Voronoi_volume_A3": 17.4, "from_the_nearest_Ag_site_A": 0.57, "Bader_charge_e": -0.76}, "over_the_lowest_form_eV": {"r²SCAN": 0.0}}], "lowest_form_over_the_lowest_state_of_F_here_eV": {"r²SCAN": 0.0, "PBEsol": 0.0, "RPBE": 0.0}}, {"defect": "F in place of Ag, with one Ag vacancy", "searched": {"PET-MAD": {"starts": 89, "forms": 63, "paths": 592}, "r²SCAN": {"forms": 11, "paths": 10, "further_tops_looked_at": 17}}, "forms": [{"form": "A", "F": {"height_A": 0.86, "neighbours_A": {"Ag": [2.46, 2.5, 2.5, 2.59, 2.89, 3.01, 3.01]}, "next_atom_beyond_those_A": 3.6, "Voronoi_volume_A3": 19.7, "from_the_nearest_Ag_site_A": 1.55, "Bader_charge_e": -0.76}, "emptiest_Ag_site_before_it_was_emptied": {"height_A": 1.37, "neighbours_A": {"Ag": [2.74, 2.86, 2.87, 2.87, 2.88, 2.88, 2.9, 2.9, 2.95, 2.97, 2.97]}, "next_atom_beyond_those_A": 3.99, "Voronoi_volume_A3": 17.8}, "nearest_atom_to_that_site_now_A": 1.55, "F_to_that_A": 1.55, "over_the_lowest_form_eV": {"r²SCAN": 0.0}}, {"form": "B", "F": {"height_A": 1.49, "neighbours_A": {"Ag": [2.4, 2.42, 2.48, 2.77, 2.8]}, "next_atom_beyond_those_A": 3.31, "Voronoi_volume_A3": 20.0, "from_the_nearest_Ag_site_A": 1.0, "Bader_charge_e": -0.76}, "emptiest_Ag_site_before_it_was_emptied": {"height_A": 2.52, "neighbours_A": {"Ag": [2.86, 2.87, 2.87, 2.9, 2.9, 2.92, 2.92, 2.92, 2.92, 2.93, 2.94, 2.94]}, "next_atom_beyond_those_A": 4.07, "Voronoi_volume_A3": 17.4}, "nearest_atom_to_that_site_now_A": 1.94, "F_to_that_A": 1.94, "over_the_lowest_form_eV": {"r²SCAN": 0.08}}, {"form": "C", "F": {"height_A": 2.51, "neighbours_A": {"Ag": [2.41, 2.42, 2.47, 2.47]}, "next_atom_beyond_those_A": 3.17, "Voronoi_volume_A3": 20.0, "from_the_nearest_Ag_site_A": 1.32, "Bader_charge_e": -0.76}, "emptiest_Ag_site_before_it_was_emptied": {"height_A": 3.82, "neighbours_A": {"Ag": [2.88, 2.88, 2.88, 2.89, 2.89, 2.89, 2.89, 2.9, 2.9, 2.92, 2.92, 2.93]}, "next_atom_beyond_those_A": 4.07, "Voronoi_volume_A3": 17.2}, "nearest_atom_to_that_site_now_A": 1.56, "F_to_that_A": 1.56, "over_the_lowest_form_eV": {"r²SCAN": 0.09}}, {"form": "D", "F": {"height_A": 0.86, "neighbours_A": {"Ag": [2.31, 2.37, 2.37]}, "next_atom_beyond_those_A": 3.2, "Voronoi_volume_A3": 21.1, "from_the_nearest_Ag_site_A": 1.32, "Bader_charge_e": -0.76}, "emptiest_Ag_site_before_it_was_emptied": {"height_A": 0.0, "neighbours_A": {"Ag": [2.9, 2.9, 2.94, 2.94, 2.94, 2.94, 2.95, 2.95, 2.97, 2.97, 2.97, 2.97]}, "next_atom_beyond_those_A": 4.14, "Voronoi_volume_A3": 18.3}, "nearest_atom_to_that_site_now_A": 1.64, "F_to_that_A": 1.64, "over_the_lowest_form_eV": {"r²SCAN": 0.13}}, {"form": "E", "F": {"height_A": 0.88, "neighbours_A": {"Ag": [2.31, 2.38, 2.58, 2.59]}, "next_atom_beyond_those_A": 2.88, "Voronoi_volume_A3": 17.7, "from_the_nearest_Ag_site_A": 0.91, "Bader_charge_e": -0.76}, "emptiest_Ag_site_before_it_was_emptied": {"height_A": 1.37, "neighbours_A": {"Ag": [2.74, 2.86, 2.87, 2.87, 2.88, 2.88, 2.9, 2.9, 2.95, 2.97, 2.97]}, "next_atom_beyond_those_A": 3.99, "Voronoi_volume_A3": 17.8}, "nearest_atom_to_that_site_now_A": 2.53, "F_to_that_A": 3.17, "over_the_lowest_form_eV": {"r²SCAN": 0.14}}, {"form": "F", "F": {"height_A": 0.0, "neighbours_A": {"Ag": [2.45, 2.48, 2.49, 2.55]}, "next_atom_beyond_those_A": 3.22, "Voronoi_volume_A3": 21.4, "from_the_nearest_Ag_site_A": 1.62, "Bader_charge_e": -0.76}, "emptiest_Ag_site_before_it_was_emptied": {"height_A": 1.37, "neighbours_A": {"Ag": [2.74, 2.86, 2.87, 2.87, 2.88, 2.88, 2.9, 2.9, 2.95, 2.97, 2.97]}, "next_atom_beyond_those_A": 3.99, "Voronoi_volume_A3": 17.8}, "nearest_atom_to_that_site_now_A": 1.63, "F_to_that_A": 1.63, "over_the_lowest_form_eV": {"r²SCAN": 0.15}}, {"form": "G", "F": {"height_A": 1.23, "neighbours_A": {"Ag": [2.42, 2.43, 2.49, 2.51]}, "next_atom_beyond_those_A": 3.21, "Voronoi_volume_A3": 21.0, "from_the_nearest_Ag_site_A": 1.47, "Bader_charge_e": -0.76}, "emptiest_Ag_site_before_it_was_emptied": {"height_A": 0.0, "neighbours_A": {"Ag": [2.9, 2.9, 2.94, 2.94, 2.94, 2.94, 2.95, 2.95, 2.97, 2.97, 2.97, 2.97]}, "next_atom_beyond_those_A": 4.14, "Voronoi_volume_A3": 18.3}, "nearest_atom_to_that_site_now_A": 1.47, "F_to_that_A": 1.47, "over_the_lowest_form_eV": {"r²SCAN": 0.29}}], "lowest_form_over_the_lowest_state_of_F_here_eV": {"r²SCAN": 0.6, "PBEsol": 0.67, "RPBE": 0.41}, "main_hops": [{"hop": 1, "between_forms": ["A", "E"], "atoms_that_move_A": [["Ag", 2.29]], "Ag_at_the_top": {"height_A": 0.14, "neighbours_A": {"F": [2.34], "Ag": [2.74, 2.77, 2.83, 2.86, 3.03]}, "next_atom_beyond_those_A": 3.2, "Voronoi_volume_A3": 20.5, "Bader_charge_e": 0.19}, "top_over_its_two_ends_eV": {"r²SCAN": [0.25, 0.11]}, "top_over_the_lowest_form_eV": {"r²SCAN": 0.25}}, {"hop": 2, "between_forms": ["F", "E"], "atoms_that_move_A": [["Ag", 2.9], ["F", 1.77]], "F_at_the_top": {"height_A": 0.17, "neighbours_A": {"Ag": [2.48, 2.49, 2.51, 2.62, 2.72]}, "next_atom_beyond_those_A": 3.25, "Voronoi_volume_A3": 19.7, "Bader_charge_e": -0.76}, "top_over_its_two_ends_eV": {"r²SCAN": [0.23, 0.23]}, "top_over_the_lowest_form_eV": {"r²SCAN": 0.38}}, {"hop": 3, "between_forms": ["G", "D"], "atoms_that_move_A": [["Ag", 2.78], ["F", 1.39]], "F_at_the_top": {"height_A": 0.13, "neighbours_A": {"Ag": [2.32, 2.47, 2.47, 2.63]}, "next_atom_beyond_those_A": 2.93, "Voronoi_volume_A3": 17.0, "Bader_charge_e": -0.76}, "top_over_its_two_ends_eV": {"r²SCAN": [0.45, 0.61]}, "top_over_the_lowest_form_eV": {"r²SCAN": 0.74}}], "lowest_route_along_[1-10]": {"hops_in_a_repeat": 5, "repeat_A": {"[1-10]": 2.9, "[33-2]": 0.0}, "highest_hop": 2, "migration_barrier_eV": {"r²SCAN": 0.38, "PBEsol": 0.45, "RPBE": 0.32}}, "lowest_route_along_[33-2]": {"hops_in_a_repeat": 6, "repeat_A": {"[1-10]": 1.45, "[33-2]": 4.81}, "highest_hop": 3, "migration_barrier_eV": {"r²SCAN": 0.74, "PBEsol": 0.87, "RPBE": 0.68}}}, {"defect": "F as an interstitial", "searched": {"PET-MAD": {"starts": 61, "forms": 11, "paths": 108}, "r²SCAN": {"forms": 5, "paths": 5, "further_tops_looked_at": 17}}, "forms": [{"form": "A", "F": {"height_A": 0.01, "neighbours_A": {"Ag": [2.37, 2.37, 2.41, 2.41, 2.42, 2.42]}, "next_atom_beyond_those_A": 2.83, "Voronoi_volume_A3": 12.7, "Bader_charge_e": -0.76}, "over_the_lowest_form_eV": {"r²SCAN": 0.0}}, {"form": "B", "F": {"height_A": 1.31, "neighbours_A": {"Ag": [2.18, 2.19, 2.26, 2.27]}, "next_atom_beyond_those_A": 3.15, "Voronoi_volume_A3": 15.2, "Bader_charge_e": -0.75}, "over_the_lowest_form_eV": {"r²SCAN": 0.51}}, {"form": "C", "F": {"height_A": 0.13, "neighbours_A": {"Ag": [2.21, 2.21, 2.29, 2.35]}, "next_atom_beyond_those_A": 2.68, "Voronoi_volume_A3": 14.6, "Bader_charge_e": -0.76}, "over_the_lowest_form_eV": {"r²SCAN": 0.56}}], "lowest_form_over_the_lowest_state_of_F_here_eV": {"r²SCAN": 0.01, "PBEsol": 0.08, "RPBE": 0.11}, "main_hops": [{"hop": 1, "between_forms": ["A", "B"], "atoms_that_move_A": [["F", 2.07]], "F_at_the_top": {"height_A": 1.1, "neighbours_A": {"Ag": [2.18, 2.18, 2.24, 2.49]}, "next_atom_beyond_those_A": 2.94, "Voronoi_volume_A3": 14.8, "Bader_charge_e": -0.76}, "top_over_its_two_ends_eV": {"r²SCAN": [0.53, 0.02]}, "top_over_the_lowest_form_eV": {"r²SCAN": 0.53}}, {"hop": 2, "between_forms": ["A", "C"], "atoms_that_move_A": [["F", 2.98]], "F_at_the_top": {"height_A": 0.01, "neighbours_A": {"Ag": [2.21, 2.29, 2.29, 2.46]}, "next_atom_beyond_those_A": 2.89, "Voronoi_volume_A3": 14.6, "Bader_charge_e": -0.76}, "top_over_its_two_ends_eV": {"r²SCAN": [0.58, 0.02]}, "top_over_the_lowest_form_eV": {"r²SCAN": 0.58}}, {"hop": 3, "between_forms": ["A", "C"], "atoms_that_move_A": [["F", 2.18]], "F_at_the_top": {"height_A": 0.82, "neighbours_A": {"Ag": [2.18, 2.18, 2.19]}, "next_atom_beyond_those_A": 2.54, "Voronoi_volume_A3": 14.6, "Bader_charge_e": -0.75}, "top_over_its_two_ends_eV": {"r²SCAN": [0.62, 0.06]}, "top_over_the_lowest_form_eV": {"r²SCAN": 0.62}}], "lowest_route_along_[1-10]": {"hops_in_a_repeat": 2, "repeat_A": {"[1-10]": 2.9, "[33-2]": 0.0}, "highest_hop": 1, "migration_barrier_eV": {"r²SCAN": 0.53, "PBEsol": 0.63, "RPBE": 0.41}}, "lowest_route_along_[33-2]": {"hops_in_a_repeat": 2, "repeat_A": {"[1-10]": 1.45, "[33-2]": 4.81}, "highest_hop": 3, "migration_barrier_eV": {"r²SCAN": 0.62, "PBEsol": 0.72, "RPBE": 0.49}}}], "result": {"in the perfect crystal": {"carried_in_r²SCAN_by": "F as an interstitial", "activation_energy_eV": {"r²SCAN": 0.74, "PBEsol": 0.97, "RPBE": 0.68}}, "along [1-10]": {"carried_in_r²SCAN_by": "F as an interstitial", "activation_energy_eV": {"r²SCAN": 0.54, "PBEsol": 0.71, "RPBE": 0.52}}, "along [33-2]": {"carried_in_r²SCAN_by": "F as an interstitial", "activation_energy_eV": {"r²SCAN": 0.63, "PBEsol": 0.8, "RPBE": 0.59}}, "segregation_energy_eV_negative_if_bound": {"r²SCAN": -0.19, "PBEsol": -0.22, "RPBE": -0.19}, "easiest_top_over_the_lowest_state_in_the_perfect_crystal_eV": {"r²SCAN": 0.35, "PBEsol": 0.49, "RPBE": 0.33}, "easiest_direction_less_the_perfect_crystal_eV": {"r²SCAN": -0.2, "PBEsol": -0.26, "RPBE": -0.16}, "agreement": "The methods agree on the sign. In r²SCAN, PBEsol and RPBE the activation energy is lower along the boundary. They span 0.10 eV, or 38% of the largest.", "with_the_segregation_energy_counted": {"about": "That difference plus the segregation energy is the change in the activation energy of the flux of F, while it's dilute and in equilibrium with the perfect crystal. A strongly bound one soon fills its sites, and then gains less.", "easiest_direction_less_the_perfect_crystal_eV": {"r²SCAN": -0.39, "PBEsol": -0.48, "RPBE": -0.36}, "agreement": "The methods agree on the sign. In r²SCAN, PBEsol and RPBE that flux has a lower activation energy along the boundary. They span 0.12 eV, or 25% of the largest."}, "log10_rates": {"about": "The common logarithm of (kT/h) exp(−E/kT), per second, with that activation energy as E. The prefactor is assumed, and entropies and correlation are left out, so it may be off by a few powers of ten.", "at_100_C": {"easiest direction": {"r²SCAN": 5.6, "PBEsol": 3.3, "RPBE": 5.9, "spread": 2.6}, "perfect crystal": {"r²SCAN": 2.9, "PBEsol": -0.2, "RPBE": 3.7, "spread": 3.9}}, "at_400_C": {"easiest direction": {"r²SCAN": 9.1, "PBEsol": 7.8, "RPBE": 9.3, "spread": 1.5}, "perfect crystal": {"r²SCAN": 7.6, "PBEsol": 5.9, "RPBE": 8.1, "spread": 2.2}}}}, "structures": {"of": "F as an interstitial, at the boundary, relaxed in r²SCAN", "cell_A": [[7.2568, 4.8136, 0.0], [-7.2568, 4.8136, 0.0], [0.0, 0.0, 27.5464]], "boundary_at_z_A": 13.77, "symbols": "Ag Ag Ag Ag Ag Ag Ag Ag Ag Ag Ag Ag Ag Ag Ag Ag Ag Ag Ag Ag Ag Ag Ag Ag Ag Ag Ag Ag Ag Ag Ag Ag Ag Ag Ag Ag Ag Ag Ag Ag Ag Ag Ag Ag Ag Ag Ag Ag Ag Ag Ag Ag Ag Ag Ag Ag Ag Ag Ag Ag Ag Ag Ag Ag Ag Ag Ag Ag Ag Ag Ag Ag Ag Ag Ag Ag Ag Ag Ag Ag Ag Ag Ag Ag Ag Ag Ag Ag Ag Ag Ag Ag Ag Ag Ag Ag Ag Ag Ag Ag Ag Ag Ag Ag Ag Ag Ag Ag Ag Ag F", "lowest_form_A": [[-0.73, 7.23, 0.0], [-2.18, 5.03, 1.37], [-2.18, 5.03, 26.18], [2.18, 7.23, 0.0], [0.73, 5.03, 1.37], [0.73, 5.03, 26.18], [3.63, 2.42, 0.0], [2.18, 0.22, 1.37], [2.18, 0.22, 26.18], [5.08, 7.23, 0.0], [3.63, 5.03, 1.37], [3.63, 5.03, 26.18], [7.98, 7.23, 0.0], [6.53, 5.03, 1.37], [6.53, 5.03, 26.18], [-2.18, 7.65, 2.51], [-3.63, 5.47, 3.81], [-0.73, 8.09, 5.0], [-2.18, 5.91, 6.26], [-2.18, 8.54, 7.47], [-3.62, 6.36, 8.73], [-0.74, 8.98, 9.91], [-2.18, 6.81, 11.23], [-2.18, 9.44, 12.38], [-3.5, 7.4, 13.77], [-2.18, 9.44, 15.17], [-2.18, 6.8, 16.32], [-0.74, 8.98, 17.65], [-3.62, 6.36, 18.82], [-2.18, 8.54, 20.08], [-2.18, 5.91, 21.29], [-0.73, 8.09, 22.55], [-3.63, 5.47, 23.74], [-2.18, 7.65, 25.03], [0.73, 7.65, 2.52], [-0.73, 5.47, 3.81], [2.18, 8.09, 5.0], [0.73, 5.91, 6.26], [0.73, 8.54, 7.47], [-0.72, 6.36, 8.73], [2.18, 8.98, 9.94], [0.73, 6.78, 11.21], [0.62, 9.32, 12.32], [-0.69, 7.18, 13.78], [0.62, 9.32, 15.23], [0.74, 6.78, 16.34], [2.18, 8.98, 17.62], [-0.72, 6.36, 18.82], [0.73, 8.54, 20.08], [0.73, 5.91, 21.29], [2.18, 8.09, 22.55], [-0.73, 5.47, 23.74], [0.73, 7.65, 25.03], [2.18, 2.84, 2.51], [0.73, 0.66, 3.81], [3.63, 3.28, 5.0], [2.18, 1.1, 6.26], [2.18, 3.72, 7.46], [0.72, 1.54, 8.73], [3.63, 4.16, 9.93], [2.18, 1.99, 11.19], [2.18, 4.59, 12.38], [0.6, 2.59, 13.77], [2.18, 4.59, 15.17], [2.18, 1.98, 16.37], [3.63, 4.16, 17.62], [0.72, 1.54, 18.82], [2.18, 3.72, 20.08], [2.18, 1.1, 21.29], [3.63, 3.28, 22.55], [0.73, 0.66, 23.74], [2.18, 2.84, 25.03], [3.63, 7.65, 2.52], [2.18, 5.47, 3.8], [5.08, 8.09, 5.0], [3.63, 5.91, 6.26], [3.63, 8.54, 7.47], [2.18, 6.36, 8.72], [5.09, 8.98, 9.91], [3.62, 6.78, 11.21], [3.74, 9.33, 12.32], [2.18, 7.16, 13.78], [3.74, 9.32, 15.23], [3.62, 6.77, 16.34], [5.1, 8.98, 17.65], [2.18, 6.36, 18.83], [3.63, 8.54, 20.08], [3.63, 5.91, 21.29], [5.08, 8.09, 22.55], [2.18, 5.47, 23.74], [3.63, 7.65, 25.03], [6.53, 7.65, 2.51], [5.08, 5.47, 3.81], [7.98, 8.09, 5.0], [6.53, 5.91, 6.26], [6.53, 8.54, 7.47], [5.08, 6.36, 8.72], [7.98, 8.98, 9.93], [6.54, 6.81, 11.23], [6.54, 9.44, 12.38], [5.05, 7.18, 13.78], [6.54, 9.44, 15.17], [6.54, 6.81, 16.32], [7.98, 8.98, 17.62], [5.08, 6.36, 18.82], [6.54, 8.54, 20.08], [6.53, 5.91, 21.29], [7.98, 8.09, 22.55], [5.08, 5.47, 23.74], [6.53, 7.65, 25.03], [2.18, 0.83, 13.79]], "top_of_the_easiest_route_A": [[-0.73, 7.23, 0.0], [-2.18, 5.03, 1.37], [-2.18, 5.03, 26.18], [2.18, 7.23, 0.0], [0.73, 5.03, 1.37], [0.73, 5.03, 26.18], [3.63, 2.42, 0.0], [2.18, 0.22, 1.37], [2.18, 0.22, 26.18], [5.08, 7.23, 0.0], [3.63, 5.03, 1.37], [3.63, 5.03, 26.18], [7.98, 7.23, 0.0], [6.53, 5.03, 1.37], [6.53, 5.03, 26.18], [-2.17, 7.65, 2.51], [-3.62, 5.46, 3.8], [-0.7, 8.08, 4.99], [-2.15, 5.9, 6.23], [-2.15, 8.53, 7.44], [-3.55, 6.33, 8.65], [-0.72, 8.94, 9.88], [-2.07, 6.79, 11.27], [-2.21, 9.39, 12.41], [-3.64, 7.23, 13.83], [-2.17, 9.45, 15.17], [-2.25, 6.86, 16.39], [-0.75, 9.01, 17.64], [-3.66, 6.4, 18.87], [-2.19, 8.57, 20.1], [-2.19, 5.94, 21.31], [-0.74, 8.11, 22.57], [-3.64, 5.48, 23.75], [-2.18, 7.65, 25.04], [0.73, 7.65, 2.51], [-0.71, 5.46, 3.79], [2.19, 8.08, 4.99], [0.75, 5.89, 6.24], [0.75, 8.52, 7.45], [-0.7, 6.32, 8.69], [2.2, 8.93, 9.93], [0.77, 6.55, 11.13], [0.6, 8.87, 12.33], [-0.8, 7.13, 13.88], [0.68, 9.44, 15.15], [0.7, 6.85, 16.35], [2.13, 9.02, 17.64], [-0.75, 6.39, 18.83], [0.7, 8.57, 20.1], [0.71, 5.94, 21.3], [2.16, 8.11, 22.57], [-0.73, 5.48, 23.75], [0.72, 7.65, 25.04], [2.18, 2.83, 2.51], [0.74, 0.65, 3.8], [3.64, 3.27, 4.99], [2.2, 1.08, 6.24], [2.2, 3.7, 7.46], [0.75, 1.49, 8.71], [3.67, 4.21, 9.91], [2.43, 2.02, 11.0], [2.19, 4.53, 12.44], [0.62, 2.79, 14.21], [2.24, 4.7, 15.24], [2.16, 2.01, 16.41], [3.61, 4.22, 17.67], [0.7, 1.58, 18.87], [2.15, 3.76, 20.1], [2.15, 1.12, 21.32], [3.61, 3.29, 22.56], [0.72, 0.67, 23.75], [2.17, 2.84, 25.04], [3.64, 7.65, 2.51], [2.19, 5.47, 3.8], [5.1, 8.08, 4.99], [3.65, 5.9, 6.25], [3.66, 8.53, 7.46], [2.21, 6.33, 8.69], [5.1, 8.98, 9.96], [3.62, 6.79, 11.27], [3.64, 9.39, 12.41], [2.18, 7.16, 13.83], [3.54, 9.45, 15.17], [3.62, 6.86, 16.38], [5.02, 9.02, 17.69], [2.14, 6.4, 18.83], [3.59, 8.57, 20.11], [3.6, 5.94, 21.31], [5.06, 8.11, 22.56], [2.17, 5.48, 23.75], [3.62, 7.66, 25.04], [6.54, 7.65, 2.51], [5.09, 5.46, 3.8], [8.0, 8.08, 4.99], [6.55, 5.9, 6.25], [6.55, 8.52, 7.46], [5.11, 6.36, 8.72], [7.99, 8.87, 9.93], [6.46, 6.76, 11.2], [6.52, 9.36, 12.45], [5.05, 7.21, 13.82], [6.37, 9.52, 15.28], [6.46, 6.81, 16.44], [7.95, 9.01, 17.63], [5.05, 6.39, 18.88], [6.51, 8.57, 20.1], [6.51, 5.94, 21.32], [7.97, 8.11, 22.56], [5.07, 5.48, 23.75], [6.53, 7.66, 25.04], [1.11, 1.34, 12.67]]}, "run_times": ["search for forms and paths on the learned potential PET-MAD, 28 runs (107 to 111 atoms): 2 to 342 s each on 8 vCPUs (AMD EPYC, AMD EPYC 9755, Intel Xeon).", "search for forms and paths on the learned potential PET-MAD, 3 runs (109 to 111 atoms): 35 to 2,708 s each on 16 vCPUs (AMD EPYC, AMD EPYC 9755).", "force constants on the learned potential PET-MAD, from which DFT's optimiser starts, 19 runs (109 to 111 atoms): 28 to 143 s each on 8 vCPUs (AMD EPYC, AMD EPYC 9755, Intel Xeon).", "r²SCAN relaxations of forms, paths and saddles in the DFT code, 27 runs (109 to 111 atoms): 10 to 104 s each on one H100.", "r²SCAN single point, with a search for lower electronic states, in the DFT code, 25 runs (107 to 111 atoms): 41 to 64 s each on one H100.", "PBEsol stresses of the perfect crystal, for its lattice, in the DFT code (1 atoms): 7 s on 16 vCPUs (AMD EPYC).", "PBEsol single point, with a search for lower electronic states, in the DFT code, 13 runs (107 to 111 atoms): 24 to 33 s each on one H100.", "RPBE stresses of the perfect crystal, for its lattice, in the DFT code (1 atoms): 5 s on 16 vCPUs (AMD EPYC).", "RPBE single point, with a search for lower electronic states, in the DFT code, 13 runs (107 to 111 atoms): 15 to 41 s each on one H100.", "PBEsol single point, with a search for lower electronic states, in the DFT code, 2 runs (108 to 110 atoms): 161 to 480 s each on 16 vCPUs (AMD EPYC 9755).", "RPBE single point, with a search for lower electronic states, in the DFT code, 2 runs (108 to 110 atoms): 190 to 523 s each on 16 vCPUs (AMD EPYC 9755, Intel Xeon 6975P-C).", "r²SCAN relaxations of forms, paths and saddles in the DFT code, 6 runs (107 to 109 atoms): 147 to 742 s each on 16 vCPUs (AMD EPYC 9755, Intel Xeon 6975P-C)."]}